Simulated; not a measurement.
{"formula": "Ba5Pd2Sb", "space_group": "I4/mcm", "property": "relaxed structure and formation energy", "method": {"name": "r²SCAN", "program": "dft", "known_error": "On alloys and other crystals with few anions or none in our tests, it missed measured formation enthalpies by 0.05 eV per atom and volumes by 1.5% on average. Its competing phases and elements may have used any of our builds. Put on one zero, their energies agreed within 0.13 meV per atom in nine of ten, but about one magnetic run in fifty ended in another state."}, "notes": ["A learned potential took the relaxation's first steps, and DFT finished it. No distortion of lower symmetry was looked for, except any that an order of spins or orbitals brings, so the crystal may be unstable against one.", "The values with spin–orbit coupling rest on a further run, with no atom moved and the spins started along c. All the others leave it out.", "The hull is built from a list of measured and predicted phases of these elements, in the same method. Most of those were relaxed by a learned potential and then loosely by DFT, which in a few left the potential's cell as it was.", "In our tests the cohesive energies of 22 transition metals missed by 0.4 eV per atom on average, and a compound carries its elements' errors in proportion.", "The states at the Fermi level are averaged over about 0.1 eV.", "A label such as Ba1 counts that element's sites, in the structure's order.", "The formation energy is relative to bcc Ba, fcc Pd (ferromagnetic in r²SCAN, unlike the real metal; the moments lower that metal by about 10 meV per Pd atom) and rhombohedral Sb.", "Our list of phases has no other structure of this formula, so none was compared."], "caution": "Some of these results are doubtful; see the notes after them.", "structure": {"cell": {"a": 8.789, "c": 15.452}, "sites": [["Ba", "4c", 0, 0, 0], ["Ba", "16l", 0.1669, 0.6669, 0.1384], ["Pd", "8h", 0.3785, 0.8785, 0], ["Sb", "4a", 0, 0, 0.25]], "relaxed_in": "r²SCAN", "before_relaxation": {"source": "a guess, made by putting other elements into another crystal's structure, and relaxing or resizing it with learned potentials", "space_group": "I4/mcm", "cell": {"a": 8.664, "c": 15.561}, "sites": [["Ba", "4c", 0, 0, 0], ["Ba", "16l", 0.1677, 0.6677, 0.138], ["Pd", "8h", 0.3788, 0.8788, 0], ["Sb", "4a", 0, 0, 0.25]]}}, "values": {"formation_energy_eV_per_atom": -0.705, "energy_above_hull_meV_per_atom": 37, "cohesive_energy_eV_per_atom": 3.32, "band_gap_eV": 0.0, "states_at_fermi_level_per_eV_per_atom": 0.8, "unenhanced_sommerfeld_coefficient_mJ_per_K2_per_mol_of_atoms": 1.88, "density_g_per_cm3": 5.68, "volume_Å3_per_atom": 37.3, "magnetic_order": "ferromagnetic", "kind_of_order_is_decided_in_this_method": false, "net_moment_μB_per_formula_unit": 0.41, "formation_energy_with_spin_orbit_eV_per_atom": -0.704, "band_gap_with_spin_orbit_eV": 0.0, "states_at_fermi_level_with_spin_orbit_per_eV_per_atom": 0.81, "dimensions_of_bonding": 3, "is_polar": false, "nearest_neighbours_Å": {"Pd–Pd": 3.02, "Ba–Pd": 3.34, "Ba–Sb": 3.7}, "neighbours": {"Ba1": "4 Pd at 3.49 Å, 2 Sb at 3.86 Å and 8 Ba at 3.91 Å", "Ba2": "3 Pd (2 at 3.34 and 1 at 3.39 Å), 2 Sb at 3.70 Å and 4 Ba (2 at 3.91, 1 at 4.02 and 1 at 4.15 Å)", "Pd": "1 Pd at 3.02 Å and 8 Ba (4 at 3.34, 2 at 3.39 and 2 at 3.49 Å)", "Sb": "10 Ba (8 at 3.70 and 2 at 3.86 Å)"}, "lowest_mixture_of_other_formulas": [{"formula": "Ba2Pd", "space_group": "R3m", "share_of_atoms": 0.5, "formation_energy_eV_per_atom": -0.452, "structure_is_from": "OQMD"}, {"formula": "Ba5Sb3", "space_group": "P6_3/mcm", "share_of_atoms": 0.333, "formation_energy_eV_per_atom": -1.255, "structure_is_from": "the Materials Project"}, {"formula": "BaPd", "space_group": "P6_3/mmc", "share_of_atoms": 0.167, "formation_energy_eV_per_atom": -0.589, "structure_is_from": "the Materials Project"}], "energy_above_that_mixture_meV_per_atom": 37}, "notes_on_the_results": {"notes": ["The relaxed crystal is itself among the listed phases, one built by analogy with a form of Y₅Pd₂Sb.", "The magnetic order is undecided, since a rougher run with opposed spins, which are slight within the atomic spheres, ended near or below parallel spins and wasn't followed up. DFT often gives a metal weak moments that the real one lacks, so this one's may not be real."]}, "run_times": {"relaxation_and_ground_state": ["The learned potential PET-MAD, first guess at the structure, which DFT may not use (16 atoms): 13 s on 4 vCPUs (AMD EPYC).", "r²SCAN single point, 3 runs (16 atoms): from 19 s (75 k-points, light settings) to 33 s (4×4×4 k-mesh, spin-polarised, light settings) on 4 vCPUs (AMD EPYC), summing to 73 s.", "r²SCAN single point, 6 runs (spin-polarised, light settings): from 12 s (16 atoms, 75 k-points) to 39 s (32 atoms, 32 k-points) on 16 vCPUs (AMD EPYC), summing to 2.9 min.", "r²SCAN relaxation, 3 runs (16 atoms): from 15 s (144 k-points, 3 steps) to 30 s (75 k-points, spin-polarised, 6 steps) on 16 vCPUs (AMD EPYC), summing to 70 s.", "r²SCAN single point with band energies (16 atoms, 144 k-points, bands at 61 k-points, spin-polarised): 47 s on 16 vCPUs (AMD EPYC).", "r²SCAN single point with density of states (16 atoms, 32 k-points, 256-point k-mesh for the density of states, spin-polarised): 15 s on 16 vCPUs (AMD EPYC).", "r²SCAN+SOC single point with density of states (16 atoms, 32 k-points, 256-point k-mesh for the density of states): 76 s on 16 vCPUs (AMD EPYC).", "Together these used 1.8 vCPU-hours."]}}